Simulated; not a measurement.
{"formula": "Sc2Nb4Al3C3", "space_group": "C2/c", "property": "Bader charges", "method": {"name": "r²SCAN, with Bader's analysis of the density", "program": "our DFT code", "known_error": "In our tests on over 100 crystals, our DFT code's and VASP's mean charges of an element differed by 0.01 e in the median, and by about 0.3 e at most, in perchlorates, where our DFT code's match a calculation with all the electrons."}, "notes": ["A Bader charge is not an oxidation state: in a salt it's usually smaller, and in an alloy it also counts how the atoms share the space.", "Our own script averages the atoms' charges, and gives any maximum of the density on a bond between two like atoms of a non-metal or metalloid to those atoms.", "Electrons between the atoms, as in an electride, count as an atom's unless the density has a maximum there."], "structure": {"cell": {"a": 9.55, "b": 5.512, "c": 14.422, "beta": 103.23}, "sites": [["Sc", "8f", 0.0451, 0.0802, 0.8991], ["Nb", "8f", 0.1114, 0.4085, 0.0821], ["Nb", "8f", 0.2257, 0.4199, 0.418], ["Al", "4e", 0, 0.4359, 0.25], ["Al", "8f", 0.2399, 0.154, 0.2513], ["C", "4c", 0.25, 0.25, 0], ["C", "8f", 0.0846, 0.2536, 0.5]], "relaxed_in": "r²SCAN", "starting_structure": "a calculated one from the Open Quantum Materials Database"}, "values": {"mean_charges_e": {"Sc": 1.61, "Nb": 1.05, "Al": -0.56, "C": -1.91}, "mean_basin_volumes_Å3": {"Sc": 11.2, "Nb": 15.1, "Al": 21.4, "C": 12.6}}, "ground_state": {"method": "r²SCAN", "program": "our DFT code", "energy_above_hull_meV_per_atom": 0, "magnetic_order": "none"}, "run_times": {"this_property": ["Our DFT code, r²SCAN single point with Bader charges (24 atoms, 243 k-points): 31 s on 16 vCPUs (AMD EPYC)."]}}